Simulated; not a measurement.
{"formula": "MgTeO4", "space_group": "Pnc2", "property": "effective masses", "method": {"name": "r²SCAN without spin–orbit coupling or phonons, as the bare bands' conductivity masses, averaged over each edge's carriers at 300 K", "program": "The DFT code and BoltzTraP2 26.3.1", "known_error": "We have no test on bands as narrow as its holes', whose masses depend strongly on the functional, and whose real carriers often hop as small polarons, while in our tests the electrons' masses of 12 semiconductors were 8% off HSE06's."}, "notes": ["A carrier's mass is the harmonic mean over directions.", "The distance to the next band is the least at one k-point, among the states within 0.1 eV of the edge.", "The remaining notes are on the crystal's structure and ground state.", "The gap in r²SCAN is typically 20 to 30% too narrow, by our tests."], "values": {"electron_mass_mₑ": 0.41, "electron_masses_by_direction_mₑ": {"along c": 0.38, "along a": 0.41, "along b": 0.45}, "electron_density_of_states_mass_mₑ": 0.4, "effective_density_of_conduction_states_at_300_K_per_cm3": 6.4e+18, "conduction_bottom_at": "Γ", "distance_to_the_next_conduction_band_eV": 3.18, "hole_mass_mₑ": 3.2, "hole_masses_by_direction_mₑ": {"along c": 1.3, "along b": 12, "along a": 21}, "hole_density_of_states_mass_mₑ": 5.4, "effective_density_of_valence_states_at_300_K_per_cm3": 3.1e+20, "valence_top_at": "Γ", "distance_to_the_next_valence_band_eV": 0.05}, "structure": {"cell": {"a": 5.125, "b": 4.612, "c": 5.567}, "sites": [["Mg", "2a", 0, 0, 0], ["Te", "2b", 0.5, 0, 0.3198], ["O", "4c", 0.1936, 0.2079, 0.2857], ["O", "4c", 0.3392, 0.743, 0.5562]], "relaxed_in": "r²SCAN", "starting_structure": "a calculated one from the Open Quantum Materials Database"}, "ground_state": {"method": "r²SCAN", "program": "dft", "energy_above_hull_meV_per_atom": 21, "magnetic_order": "none"}, "notes_on_the_results": {"notes": ["The remaining notes are on the crystal's structure and ground state.", "The crystal lies 21 meV per atom above another structure of this formula, one from the Materials Project in space group P2/c."]}, "run_times": {"this_property": ["r²SCAN single point with band energies, 2 runs (12 atoms, 72 k-points): 12 s (bands at 35 k-points) and 14 s (bands at 84 k-points) on 4 vCPUs (AMD EPYC).", "r²SCAN single point with band energies, 4 runs (12 atoms, 72 k-points): from 8 s (bands at 250 k-points) to 18 s (bands at 320 k-points) on 16 vCPUs (AMD EPYC), summing to 45 s.", "BoltzTraP2, band interpolation and Boltzmann transport (12 atoms, 4 bands, 563 irreducible k-points): 49 s on 4 vCPUs (AMD EPYC).", "Together these used 17 vCPU-minutes."]}}